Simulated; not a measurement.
{"formula": "SrRu4As12", "space_group": "Im-3", "property": "relaxed structure and formation energy", "method": {"name": "r²SCAN", "program": "dft", "known_error": "On compounds other than oxides and halides in our tests, it missed measured formation enthalpies by 0.06 eV per atom and volumes by 1.6% on average. Its competing phases and elements may have used any of our builds. Put on one zero, their energies agreed within 0.13 meV per atom in nine of ten, but about one magnetic run in fifty ended in another state."}, "notes": ["A learned potential took the relaxation's first steps, and DFT finished it. No distortion of lower symmetry was looked for, except any that an order of spins or orbitals brings, so the crystal may be unstable against one.", "The hull is built from a list of measured and predicted phases of these elements, in the same method. Most of those were relaxed by a learned potential and then loosely by DFT, which in a few left the potential's cell as it was.", "In our tests the cohesive energies of 22 transition metals missed by 0.4 eV per atom on average, and a compound carries its elements' errors in proportion.", "The states at the Fermi level are averaged over about 0.1 eV.", "The formation energy is relative to fcc Sr (ferromagnetic in r²SCAN, unlike the real metal; the moments lower that metal by about 8 meV per Sr atom), hcp Ru and black As (not its usual form).", "Our list of phases has no other structure of this formula, so none was compared."], "values": {"formation_energy_eV_per_atom": -0.48, "energy_above_hull_meV_per_atom": 11, "cohesive_energy_eV_per_atom": 4.09, "band_gap_eV": 0.0, "states_at_fermi_level_per_eV_per_atom": 0.27, "unenhanced_sommerfeld_coefficient_mJ_per_K2_per_mol_of_atoms": 0.64, "density_g_per_cm3": 7.38, "volume_Å3_per_atom": 18.41, "magnetic_order": "none", "dimensions_of_bonding": 3, "is_polar": false, "nearest_neighbours_Å": {"Ru–As": 2.46, "Sr–As": 3.28}, "neighbours": {"Sr": "12 As at 3.28 Å [distorted SrAs₁₂ icosahedron]", "Ru": "6 As at 2.46 Å [RuAs₆ octahedron, angles 83 to 97°]", "As": "2 Ru at 2.46 Å, 2 As at 2.53 and 2.57 Å and 1 Sr at 3.28 Å"}, "shortest_distances_of_other_pairs_Å": {"Sr–Ru": 3.7}, "lowest_mixture_of_other_formulas": [{"formula": "RuAs2", "space_group": "Pnnm", "share_of_atoms": 0.706, "formation_energy_eV_per_atom": -0.451, "structure_is_from": "the Materials Project"}, {"formula": "SrAs3", "space_group": "C2/m", "share_of_atoms": 0.235, "formation_energy_eV_per_atom": -0.731, "structure_is_from": "the Materials Project"}, {"formula": "As", "share_of_atoms": 0.059}], "energy_above_that_mixture_meV_per_atom": 11}, "structure": {"cell": {"a": 8.555}, "sites": [["Sr", "2a", 0, 0, 0], ["Ru", "8c", 0.25, 0.25, 0.25], ["As", "24g", 0, 0.1502, 0.3522]], "relaxed_in": "r²SCAN", "before_relaxation": {"source": "a calculated one from the Alexandria database", "space_group": "Im-3", "cell": {"a": 8.622}, "sites": [["Sr", "2a", 0, 0, 0], ["Ru", "8c", 0.25, 0.25, 0.25], ["As", "24g", 0, 0.151, 0.3519]]}}, "notes_on_the_results": {"notes": ["Through its 12 As, Sr shares faces with 8 Ru. Through its 6 As, Ru shares faces with 2 Sr, and corners with 6 Ru (Ru–As–Ru 120°).", "The relaxed crystal is itself among the listed phases, one built by analogy with a form of SrRu₄Sb₁₂.", "No moments survive from a start with parallel spins."]}, "run_times": {"relaxation_and_ground_state": ["The learned potential PET-MAD, first guess at the structure, which DFT may not use (17 atoms): 14 s on 4 vCPUs (AMD EPYC).", "r²SCAN single point, 4 runs (17 atoms): from 14 s (3×3×3 k-mesh, spin-polarised) to 20 s (256 k-points) on 4 vCPUs, summing to 67 s.", "r²SCAN relaxation (17 atoms, 5×5×5 k-mesh, 4 steps): 6 s on 16 vCPUs (AMD EPYC).", "r²SCAN single point with band energies (17 atoms, 6×6×6 k-mesh, bands at 59 k-points): 12 s on 16 vCPUs (AMD EPYC).", "Together these used 10 vCPU-minutes."]}}